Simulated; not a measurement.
{"formula": "LaYTi2O6", "space_group": "Pmc2_1", "property": "effective masses", "method": {"name": "r²SCAN+U without spin–orbit coupling or phonons, as the bare bands' conductivity masses, averaged over each edge's carriers at 300 K", "program": "The DFT code and BoltzTraP2 26.3.1"}, "notes": ["A carrier's mass is the harmonic mean over directions.", "The distance to the next band is the least at one k-point, among the states within 0.1 eV of the edge.", "The moments are held in their order, which a real crystal may have lost at 300 K. Another order, even of nearly the same energy, can halve or double a heavy mass.", "Values are capped at 50 mₑ. A heavier mass is only rough, and the interpolation's noise can make it far too light.", "These masses can depend strongly on the U, and with the same U two codes differed by a quarter in one of our tests. Real carriers in such a crystal may hop as small polarons, which are left out.", "The remaining notes are on the crystal's structure and ground state.", "r²SCAN+U can choose the wrong magnetic order, or give one to a crystal that really has none.", "A U can give moments to a compound with one d electron that really has none, as it does the metal SrVO₃, and VO₂, whose ions really pair."], "caution": "Some of these results are doubtful; see the notes after them.", "values": {"electron_mass_mₑ": 2.7, "electron_masses_by_direction_mₑ": {"along c": 1.7, "along b": 1.9, "along a": "over 50"}, "electron_density_of_states_mass_mₑ": 2.6, "effective_density_of_conduction_states_at_300_K_per_cm3": 1.1e+20, "distance_to_the_next_conduction_band_of_its_spin_eV": 0.08, "hole_mass_mₑ": 17, "hole_masses_by_direction_mₑ": {"along c": 11, "along b": 13, "along a": "over 50"}, "hole_density_of_states_mass_mₑ": 14, "effective_density_of_valence_states_at_300_K_per_cm3": 1.3e+21, "distance_to_the_next_valence_band_of_its_spin_eV": 0.0}, "structure": {"cell": {"a": 7.805, "b": 5.46, "c": 5.706}, "sites": [["La", "2a", 0, 0.2354, 0], ["Y", "2b", 0.5, 0.2672, 0.1335], ["Ti", "4c", 0.2578, 0.2468, 0.5612], ["O", "2a", 0, 0.3364, 0.5762], ["O", "2b", 0.5, 0.1271, 0.5197], ["O", "4c", 0.2109, 0.055, 0.2524], ["O", "4c", 0.3115, 0.4508, 0.8683]], "relaxed_in": "r²SCAN+U (U = 1.4 eV on Ti)", "starting_structure": "a calculated one from the Materials Project"}, "ground_state": {"method": "r²SCAN+U", "program": "dft", "energy_above_hull_meV_per_atom": 12, "magnetic_order": "antiferromagnetic"}, "notes_on_the_results": {"notes": ["Electrons: 1.72 mₑ along c, 1.85 along b and 120 along a, with a harmonic mean of 2.66. Their density-of-states mass, with all bands and valleys, is 2.64 mₑ. At the edge's own wavevector, the next band of its spin lies 0.12 eV higher. Among the states within 0.1 eV of the edge, that vertical distance falls to about 0.08 eV.", "Holes: 10.6 mₑ along c, 13.0 along b and 570 along a, with a harmonic mean of 17.4. Their density-of-states mass, with all bands and valleys, is 13.9 mₑ. At the edge's own wavevector, the next band of its spin lies 0.05 eV lower. Among the states within 0.1 eV of the edge, that vertical distance falls to zero.", "The gap of these bands, 1.23 eV, is well under HSE06's, 2.16, but HSE06 can overstate the gaps of such compounds, so either may be the nearer.", "The magnetic cell is twice as large as the crystal's primitive cell. That folds the bands, so the next band can be the same one, brought from another wavevector."], "on_the_method": {"known_error": "We have no test on magnets or on bands as narrow as its holes', whose masses depend strongly on the functional and the U, and whose real carriers often hop as small polarons."}}, "run_times": {"this_property": ["r²SCAN+U single point with band energies, 6 runs (40 atoms, 80 k-points, spin-polarised): from 39 s (bands at 1 k-point) to 6.5 min (bands at 320 k-points) on 16 vCPUs (AMD EPYC), summing to 24 min.", "BoltzTraP2, band interpolation and Boltzmann transport (40 atoms, 18 bands, 363 irreducible k-points): 7 s on 4 vCPUs (AMD EPYC).", "Together these used 6.3 vCPU-hours."]}}